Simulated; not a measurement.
{"material": "amorphous Nb₂O₅ on GaAs", "family": "amorphous insulators on silicon, germanium and other cubic channels", "design": {"channel": "GaAs", "host": "Nb", "guest": null, "share": 0.3, "nitrogen": 0}, "what": "one periodic stack of amorphous Nb₂O₅ and GaAs(001), with two interfaces", "formula": "Ga48Nb36As40O102", "method": "A stack is periodic, with two abrupt interfaces on GaAs(001), and has no native oxide, interlayer, hydrogen or fixed charge. Both of the channel's faces end in Ga. The insulator has just enough extra anions to take the electrons of the faces' cut bonds. The insulator was melted and quenched between the faces by the learned potential PET-MAD, with every mass set to 25 u, under restraints that keep the channel whole, its back bonds free of anions, the anions apart and the film unpolarised. Then r²SCAN relaxed it for up to about eight steps at one k-point, with the channel's inner planes held, and lined up the two sides by the potentials at their atoms. The insulator's edges are medians over 6 cells of the glass alone, which PET-MAD quenched and r²SCAN relaxed. They are from PBE0 with 1/ε∞ of exact exchange, in one snapshot of PET-MAD's zero-point and 300 K vibrations. The channel's edges are HSE06's at r²SCAN's lattice, with the valence edge raised as spin–orbit coupling raises r²SCAN's. The code is our DFT code, but for the channel's lattice and spin–orbit shift and the glass's ε∞, which are VASP's.", "check_against_measurements": {"summary": "This method failed its check, against internal photoemission from one group on 12 channels and photoemission from seven groups on silicon. Between channels, a change in the insulator's conduction edge over the channel's valence edge was 0.68 eV off (root mean square), where 0.5 was allowed and predicting no change gives 0.70. A change of insulator was 0.69 eV off for electrons, against 0.64, and 0.87 for holes, against 0.92. Without silica, both were about twice as far off as predicting no change. Against internal photoemission, the conduction edges of insulators other than silica lay 0.5 eV too low on silicon, on average, and 0.5 eV too high on germanium. Barriers for holes were 0.7 eV too high on average, and Al₂O₃'s and HfO₂'s on silicon 0.9 to 2.3 eV too high. Nine of the alloy channels weren't compared, SiGe among them. The channel's gap, which the barrier for electrons subtracts, is unchecked, as are the density, the permittivity and the bonds.", "properties": {}}, "caveats": ["The potential feels no long-range field, and it sets where the ions near the interface end up, and so the interface's dipole. Melting eight pairs again in r²SCAN moved their mean barriers by up to 0.7 eV, and the standard errors leave that out.", "A stack has a gap if r²SCAN gives it over 0.3 eV at its one k-point. The others are averaged in, and the mean is unsound if they are the majority.", "By our own rule, a cell is partly crystallised if its cations' strongest Bragg peak is over half a perfect crystal's. Glassy ones have 0.15 to 0.4 of it, and some lie between.", "The hybrid's gaps of these glasses can miss those of real films by about 2 eV either way. Silica's is 9.9 eV against a measured 8.9 (Afanas'ev and Stesmans, 2000)."], "this_stack": {"electron_barrier_ev": 0.607, "hole_barrier_ev": 3.43, "r2scan_gap_at_one_k_point_ev": 1.158}, "mean_of_all_stacks": {"electron_barrier_ev": 0.616, "hole_barrier_ev": 3.42, "percent_with_a_gap": 90.0}, "partly_crystallised": false, "strongest_bragg_peak_of_the_cations": 0.235, "mean_atom_of_the_channel_faces": {"bonds_to_insulator_anions": 1.938, "bonds_to_insulator_cations": 0.062, "bonds_along_the_face": 0.0, "share_with_under_four_bonds": 0.062}, "largest_force_left_ev_angstrom": 0.104, "quench_ps": 13.8, "structure_from_learned_potential": {"lattice_angstrom": [[11.336, 0.0, 0.0], [0.0, 11.336, 0.0], [0.0, 0.0, 36.993]], "sites_fractional": [["Ga", 0.0406, 0.0506, 0.3749], ["Ga", 0.2599, 0.2168, 0.3882], ["Ga", 0.9903, 0.4677, 0.385], ["Ga", 0.2975, 0.7867, 0.3851], ["Ga", 0.4942, 0.9939, 0.3698], ["Ga", 0.7566, 0.2981, 0.3898], ["Ga", 0.5005, 0.5293, 0.382], ["Ga", 0.698, 0.7364, 0.3888], ["As", 0.1381, 0.3653, 0.3477], ["As", 0.3705, 0.127, 0.3392], ["As", 0.1329, 0.877, 0.3488], ["As", 0.3725, 0.6384, 0.342], ["As", 0.619, 0.3853, 0.3463], ["As", 0.8653, 0.1378, 0.3492], ["As", 0.6323, 0.8688, 0.34], ["As", 0.8734, 0.6294, 0.3533], ["Ga", 0.0022, 0.2523, 0.3083], ["Ga", 0.2461, 0.9963, 0.3047], ["Ga", 0.9967, 0.7465, 0.3102], ["Ga", 0.2464, 0.4988, 0.3074], ["Ga", 0.5049, 0.2559, 0.306], ["Ga", 0.7586, 0.0054, 0.3068], ["Ga", 0.5015, 0.751, 0.3037], ["Ga", 0.7534, 0.5071, 0.3092], ["As", 0.125, 0.125, 0.2681], ["As", 0.375, 0.375, 0.2681], ["As", 0.125, 0.625, 0.2681], ["As", 0.375, 0.875, 0.2681], ["As", 0.625, 0.125, 0.2681], ["As", 0.875, 0.375, 0.2681], ["As", 0.625, 0.625, 0.2681], ["As", 0.875, 0.875, 0.2681], ["Ga", 0.0, 0.0, 0.2298], ["Ga", 0.25, 0.25, 0.2298], ["Ga", 0.0, 0.5, 0.2298], ["Ga", 0.25, 0.75, 0.2298], ["Ga", 0.5, 0.0, 0.2298], ["Ga", 0.75, 0.25, 0.2298], ["Ga", 0.5, 0.5, 0.2298], ["Ga", 0.75, 0.75, 0.2298], ["As", 0.125, 0.375, 0.1915], ["As", 0.375, 0.125, 0.1915], ["As", 0.125, 0.875, 0.1915], ["As", 0.375, 0.625, 0.1915], ["As", 0.625, 0.375, 0.1915], ["As", 0.875, 0.125, 0.1915], ["As", 0.625, 0.875, 0.1915], ["As", 0.875, 0.625, 0.1915], ["Ga", 0.0, 0.25, 0.1532], ["Ga", 0.25, 0.0, 0.1532], ["Ga", 0.0, 0.75, 0.1532], ["Ga", 0.25, 0.5, 0.1532], ["Ga", 0.5, 0.25, 0.1532], ["Ga", 0.75, 0.0, 0.1532], ["Ga", 0.5, 0.75, 0.1532], ["Ga", 0.75, 0.5, 0.1532], ["As", 0.125, 0.125, 0.1149], ["As", 0.375, 0.375, 0.1149], ["As", 0.125, 0.625, 0.1149], ["As", 0.375, 0.875, 0.1149], ["As", 0.625, 0.125, 0.1149], ["As", 0.875, 0.375, 0.1149], ["As", 0.625, 0.625, 0.1149], ["As", 0.875, 0.875, 0.1149], ["Ga", 0.996, 0.0059, 0.0766], ["Ga", 0.2434, 0.2598, 0.0771], ["Ga", 0.9998, 0.5014, 0.0765], ["Ga", 0.2534, 0.75, 0.0764], ["Ga", 0.4998, 0.0024, 0.0752], ["Ga", 0.7478, 0.2504, 0.075], ["Ga", 0.498, 0.5009, 0.0759], ["Ga", 0.7433, 0.7594, 0.0777], ["As", 0.1304, 0.3923, 0.0358], ["As", 0.369, 0.135, 0.0416], ["As", 0.1271, 0.8807, 0.041], ["As", 0.3833, 0.6342, 0.0366], ["As", 0.6197, 0.3739, 0.0376], ["As", 0.8769, 0.1308, 0.0348], ["As", 0.6325, 0.883, 0.0349], ["As", 0.8707, 0.6331, 0.0434], ["Ga", 0.0258, 0.2456, 0.0005], ["Ga", 0.2272, 0.028, 0.0049], ["Ga", 0.9829, 0.7688, 0.0078], ["Ga", 0.283, 0.4997, 0.9959], ["Ga", 0.468, 0.2748, 0.0007], ["Ga", 0.7867, 0.9778, 0.9953], ["Ga", 0.5381, 0.7274, 0.9985], ["Ga", 0.736, 0.521, 0.0058], ["O", 0.3341, 0.9855, 0.9694], ["O", 0.765, 0.6083, 0.8501], ["Nb", 0.7083, 0.2468, 0.7568], ["Nb", 0.0214, 0.827, 0.9298], ["O", 0.9755, 0.3425, 0.7836], ["Nb", 0.5943, 0.4439, 0.5151], ["Nb", 0.4561, 0.8599, 0.6081], ["O", 0.124, 0.5262, 0.6285], ["O", 0.4805, 0.7912, 0.9553], ["O", 0.7238, 0.701, 0.6202], ["Nb", 0.4513, 0.3715, 0.5924], ["Nb", 0.2103, 0.8006, 0.853], ["O", 0.2835, 0.9369, 0.8316], ["Nb", 0.5194, 0.2062, 0.448], ["O", 0.3511, 0.3537, 0.7492], ["O", 0.1703, 0.2276, 0.8139], ["Nb", 0.8043, 0.7584, 0.7532], ["O", 0.3761, 0.2443, 0.6132], ["O", 0.8568, 0.4367, 0.9837], ["O", 0.4987, 0.9129, 0.5603], ["O", 0.8766, 0.3893, 0.8509], ["O", 0.2534, 0.7133, 0.4276], ["O", 0.0582, 0.8968, 0.8492], ["O", 0.9437, 0.1423, 0.8269], ["O", 0.3755, 0.2322, 0.4237], ["O", 0.5987, 0.6268, 0.4055], ["Nb", 0.7782, 0.9984, 0.9022], ["O", 0.5114, 0.4656, 0.6285], ["O", 0.3635, 0.1336, 0.6922], ["O", 0.818, 0.585, 0.9233], ["Nb", 0.4587, 0.4674, 0.775], ["Nb", 0.4458, 0.2323, 0.7293], ["O", 0.0418, 0.4907, 0.9112], ["O", 0.9139, 0.8682, 0.7759], ["O", 0.512, 0.32, 0.4859], ["O", 0.3511, 0.1744, 0.8464], ["O", 0.6667, 0.86, 0.8924], ["Nb", 0.1909, 0.5465, 0.9062], ["Nb", 0.2642, 0.3137, 0.8521], ["O", 0.0069, 0.2789, 0.9499], ["O", 0.8978, 0.5468, 0.6059], ["O", 0.6458, 0.6247, 0.9819], ["O", 0.1581, 0.0405, 0.6467], ["O", 0.0487, 0.7729, 0.6211], ["O", 0.5805, 0.0524, 0.8152], ["O", 0.2483, 0.6148, 0.8592], ["Nb", 0.5022, 0.509, 0.6804], ["O", 0.4798, 0.9871, 0.9048], ["O", 0.5135, 0.5338, 0.7332], ["O", 0.7021, 0.1201, 0.8794], ["O", 0.0538, 0.7169, 0.9653], ["O", 0.884, 0.3732, 0.4056], ["Nb", 0.2478, 0.5554, 0.4376], ["O", 0.5368, 0.0592, 0.4746], ["O", 0.1979, 0.2876, 0.6564], ["O", 0.5558, 0.0611, 0.4102], ["O", 0.6788, 0.7383, 0.542], ["Nb", 0.9977, 0.2992, 0.8333], ["O", 0.678, 0.8508, 0.4276], ["O", 0.1213, 0.1253, 0.9802], ["O", 0.375, 0.4888, 0.4144], ["O", 0.7942, 0.3277, 0.9167], ["O", 0.1236, 0.4288, 0.8371], ["O", 0.5581, 0.328, 0.5583], ["O", 0.2527, 0.1504, 0.9175], ["O", 0.4891, 0.5794, 0.5195], ["Nb", 0.2954, 0.5868, 0.5344], ["O", 0.6998, 0.5063, 0.5579], ["O", 0.4946, 0.1823, 0.9599], ["O", 0.6861, 0.7538, 0.7811], ["O", 0.4895, 0.3421, 0.6921], ["O", 0.167, 0.7268, 0.8099], ["Nb", 0.1731, 0.4428, 0.6682], ["Nb", 0.0782, 0.1446, 0.9237], ["O", 0.1047, 0.5085, 0.4203], ["O", 0.4196, 0.8817, 0.4049], ["O", 0.7395, 0.7843, 0.7047], ["Nb", 0.7178, 0.1034, 0.8259], ["O", 0.3347, 0.7403, 0.5312], ["O", 0.8097, 0.3621, 0.737], ["O", 0.4844, 0.7108, 0.5859], ["O", 0.046, 0.4445, 0.7045], ["O", 0.3641, 0.3746, 0.9816], ["O", 0.7124, 0.2812, 0.813], ["Nb", 0.7732, 0.6363, 0.5752], ["O", 0.7834, 0.1122, 0.7742], ["O", 0.0889, 0.24, 0.8799], ["O", 0.5819, 0.6641, 0.8985], ["O", 0.3156, 0.5068, 0.6799], ["O", 0.1099, 0.9626, 0.9305], ["O", 0.1551, 0.946, 0.5726], ["O", 0.5894, 0.5002, 0.8057], ["Nb", 0.5414, 0.9182, 0.444], ["O", 0.1389, 0.1257, 0.4043], ["O", 0.487, 0.6826, 0.6728], ["Nb", 0.9586, 0.4583, 0.7475], ["O", 0.2481, 0.5728, 0.9516], ["O", 0.1471, 0.5985, 0.5571], ["Nb", 0.394, 0.0845, 0.9353], ["O", 0.6544, 0.2641, 0.4269], ["Nb", 0.6469, 0.7232, 0.6654], ["O", 0.8735, 0.8212, 0.904], ["O", 0.2999, 0.8035, 0.6212], ["Nb", 0.2974, 0.136, 0.647], ["O", 0.2728, 0.404, 0.8963], ["Nb", 0.1648, 0.8993, 0.6162], ["Nb", 0.8921, 0.4251, 0.9348], ["O", 0.2533, 0.5292, 0.4884], ["Nb", 0.7447, 0.6892, 0.8924], ["O", 0.5495, 0.3118, 0.7682], ["Nb", 0.7018, 0.4387, 0.8402], ["O", 0.7085, 0.4681, 0.486], ["O", 0.3393, 0.5901, 0.7799], ["O", 0.0921, 0.5336, 0.7723], ["O", 0.9318, 0.0726, 0.9088], ["O", 0.5766, 0.8678, 0.6418], ["Nb", 0.2078, 0.5586, 0.8082], ["O", 0.6087, 0.1671, 0.7241], ["O", 0.3414, 0.4625, 0.5675], ["O", 0.8705, 0.6012, 0.7519], ["O", 0.508, 0.824, 0.4852], ["O", 0.343, 0.4187, 0.8218], ["O", 0.8178, 0.9666, 0.8407], ["O", 0.6642, 0.5572, 0.6769], ["Nb", 0.4989, 0.8137, 0.9073], ["Nb", 0.5178, 0.7655, 0.5352], ["O", 0.3763, 0.016, 0.6219], ["O", 0.3613, 0.1164, 0.7671], ["O", 0.612, 0.4074, 0.8754], ["Nb", 0.2682, 0.0869, 0.8063], ["O", 0.9211, 0.6958, 0.5581], ["O", 0.7311, 0.0143, 0.9494], ["O", 0.1212, 0.7369, 0.8974], ["O", 0.1142, 0.0242, 0.7897], ["Nb", 0.0297, 0.6323, 0.5939], ["O", 0.3568, 0.7932, 0.8831], ["O", 0.9075, 0.8808, 0.9785], ["Nb", 0.9741, 0.9727, 0.8132]]}, "structure_after_r2scan": {"lattice_angstrom": [[11.336, 0.0, 0.0], [0.0, 11.336, 0.0], [0.0, 0.0, 36.993]], "sites_fractional": [["Ga", 0.0388, 0.0486, 0.3747], ["Ga", 0.2586, 0.2162, 0.3873], ["Ga", 0.9866, 0.4642, 0.3837], ["Ga", 0.2935, 0.7821, 0.3845], ["Ga", 0.4921, 0.9873, 0.3697], ["Ga", 0.755, 0.2926, 0.389], ["Ga", 0.497, 0.5245, 0.3816], ["Ga", 0.6971, 0.7303, 0.3885], ["As", 0.1368, 0.364, 0.3471], ["As", 0.3713, 0.1242, 0.3394], ["As", 0.1308, 0.8755, 0.3485], ["As", 0.3714, 0.6365, 0.3416], ["As", 0.6169, 0.3823, 0.3463], ["As", 0.8649, 0.1359, 0.3487], ["As", 0.6328, 0.8659, 0.3403], ["As", 0.872, 0.6276, 0.3532], ["Ga", 0.0016, 0.2509, 0.3078], ["Ga", 0.2452, 0.9953, 0.3048], ["Ga", 0.9955, 0.7455, 0.3098], ["Ga", 0.2457, 0.4978, 0.3071], ["Ga", 0.5041, 0.2542, 0.3059], ["Ga", 0.7571, 0.0042, 0.3067], ["Ga", 0.5009, 0.7501, 0.3037], ["Ga", 0.7517, 0.5055, 0.3093], ["As", 0.125, 0.125, 0.2681], ["As", 0.375, 0.375, 0.2681], ["As", 0.125, 0.625, 0.2681], ["As", 0.375, 0.875, 0.2681], ["As", 0.625, 0.125, 0.2681], ["As", 0.875, 0.375, 0.2681], ["As", 0.625, 0.625, 0.2681], ["As", 0.875, 0.875, 0.2681], ["Ga", 0.0, 0.0, 0.2298], ["Ga", 0.25, 0.25, 0.2298], ["Ga", 0.0, 0.5, 0.2298], ["Ga", 0.25, 0.75, 0.2298], ["Ga", 0.5, 0.0, 0.2298], ["Ga", 0.75, 0.25, 0.2298], ["Ga", 0.5, 0.5, 0.2298], ["Ga", 0.75, 0.75, 0.2298], ["As", 0.125, 0.375, 0.1915], ["As", 0.375, 0.125, 0.1915], ["As", 0.125, 0.875, 0.1915], ["As", 0.375, 0.625, 0.1915], ["As", 0.625, 0.375, 0.1915], ["As", 0.875, 0.125, 0.1915], ["As", 0.625, 0.875, 0.1915], ["As", 0.875, 0.625, 0.1915], ["Ga", 0.0, 0.25, 0.1532], ["Ga", 0.25, 0.0, 0.1532], ["Ga", 0.0, 0.75, 0.1532], ["Ga", 0.25, 0.5, 0.1532], ["Ga", 0.5, 0.25, 0.1532], ["Ga", 0.75, 0.0, 0.1532], ["Ga", 0.5, 0.75, 0.1532], ["Ga", 0.75, 0.5, 0.1532], ["As", 0.125, 0.125, 0.1149], ["As", 0.375, 0.375, 0.1149], ["As", 0.125, 0.625, 0.1149], ["As", 0.375, 0.875, 0.1149], ["As", 0.625, 0.125, 0.1149], ["As", 0.875, 0.375, 0.1149], ["As", 0.625, 0.625, 0.1149], ["As", 0.875, 0.875, 0.1149], ["Ga", 0.9975, 0.0023, 0.0767], ["Ga", 0.2461, 0.2558, 0.0767], ["Ga", 0.0022, 0.4975, 0.0765], ["Ga", 0.2556, 0.7459, 0.0768], ["Ga", 0.5018, 0.999, 0.0755], ["Ga", 0.7487, 0.2481, 0.075], ["Ga", 0.4992, 0.497, 0.076], ["Ga", 0.7458, 0.7549, 0.0775], ["As", 0.1272, 0.3808, 0.0348], ["As", 0.37, 0.1276, 0.0408], ["As", 0.1266, 0.8726, 0.0411], ["As", 0.3795, 0.6246, 0.0363], ["As", 0.6166, 0.3658, 0.0372], ["As", 0.8737, 0.1213, 0.0344], ["As", 0.6293, 0.8739, 0.0347], ["As", 0.8697, 0.6239, 0.0427], ["Ga", 0.0224, 0.2303, 0.0], ["Ga", 0.2287, 0.0165, 0.0053], ["Ga", 0.9836, 0.7593, 0.0082], ["Ga", 0.28, 0.4838, 0.9967], ["Ga", 0.4682, 0.2632, 0.9989], ["Ga", 0.7841, 0.9643, 0.9958], ["Ga", 0.5354, 0.7146, 0.9992], ["Ga", 0.7341, 0.5108, 0.0055], ["O", 0.332, 0.9738, 0.9686], ["O", 0.7425, 0.5676, 0.8522], ["Nb", 0.6877, 0.206, 0.7576], ["Nb", 0.0127, 0.8116, 0.9305], ["O", 0.9695, 0.2963, 0.7813], ["Nb", 0.585, 0.4218, 0.5161], ["Nb", 0.432, 0.8038, 0.6089], ["O", 0.1067, 0.5014, 0.6298], ["O", 0.4679, 0.772, 0.9558], ["O", 0.7084, 0.6756, 0.6224], ["Nb", 0.4308, 0.3278, 0.5904], ["Nb", 0.1977, 0.7639, 0.8534], ["O", 0.2681, 0.901, 0.8318], ["Nb", 0.519, 0.1926, 0.4466], ["O", 0.3308, 0.3093, 0.7489], ["O", 0.1569, 0.1889, 0.8142], ["Nb", 0.7877, 0.7171, 0.7543], ["O", 0.3588, 0.1911, 0.6083], ["O", 0.8463, 0.4118, 0.9839], ["O", 0.4745, 0.874, 0.5632], ["O", 0.8583, 0.3489, 0.8464], ["O", 0.2477, 0.7067, 0.4266], ["O", 0.0435, 0.8595, 0.849], ["O", 0.9299, 0.1026, 0.826], ["O", 0.3776, 0.2238, 0.4228], ["O", 0.5967, 0.6213, 0.4049], ["Nb", 0.77, 0.9657, 0.9034], ["O", 0.4788, 0.4189, 0.6288], ["O", 0.3337, 0.0986, 0.6905], ["O", 0.8084, 0.5576, 0.9244], ["Nb", 0.4359, 0.4216, 0.7752], ["Nb", 0.426, 0.1884, 0.7276], ["O", 0.0295, 0.4671, 0.9115], ["O", 0.8973, 0.8278, 0.7758], ["O", 0.5085, 0.3022, 0.4863], ["O", 0.3382, 0.1393, 0.8459], ["O", 0.6562, 0.8288, 0.8936], ["Nb", 0.1792, 0.5222, 0.9073], ["Nb", 0.2459, 0.2744, 0.8547], ["O", 0.9983, 0.2539, 0.9491], ["O", 0.8841, 0.5276, 0.6079], ["O", 0.6469, 0.6178, 0.9813], ["O", 0.1248, 0.0231, 0.6409], ["O", 0.0364, 0.7504, 0.6203], ["O", 0.5632, 0.0061, 0.8177], ["O", 0.2356, 0.5813, 0.8589], ["Nb", 0.4824, 0.4693, 0.6801], ["O", 0.4708, 0.9608, 0.9049], ["O", 0.4923, 0.4878, 0.7331], ["O", 0.6957, 0.0864, 0.8792], ["O", 0.0491, 0.7026, 0.9652], ["O", 0.8799, 0.3713, 0.4048], ["Nb", 0.2423, 0.5489, 0.4367], ["O", 0.5311, 0.0455, 0.4747], ["O", 0.1831, 0.2606, 0.6523], ["O", 0.5564, 0.0502, 0.4106], ["O", 0.6653, 0.716, 0.5442], ["Nb", 0.9836, 0.2596, 0.8318], ["O", 0.6736, 0.8421, 0.4284], ["O", 0.1185, 0.108, 0.9796], ["O", 0.3692, 0.4828, 0.4134], ["O", 0.7856, 0.3037, 0.9152], ["O", 0.1062, 0.3911, 0.8371], ["O", 0.5496, 0.3003, 0.5593], ["O", 0.2462, 0.135, 0.9157], ["O", 0.4789, 0.5579, 0.5198], ["Nb", 0.2836, 0.5598, 0.5347], ["O", 0.6885, 0.4813, 0.56], ["O", 0.4905, 0.1682, 0.9575], ["O", 0.6728, 0.7112, 0.7835], ["O", 0.469, 0.3003, 0.6918], ["O", 0.1513, 0.69, 0.8101], ["Nb", 0.154, 0.4112, 0.668], ["Nb", 0.0739, 0.1164, 0.9246], ["O", 0.1005, 0.503, 0.4192], ["O", 0.4165, 0.8748, 0.4049], ["O", 0.7172, 0.7424, 0.7066], ["Nb", 0.7006, 0.0605, 0.8264], ["O", 0.3247, 0.7135, 0.5327], ["O", 0.7917, 0.3207, 0.7387], ["O", 0.4763, 0.6664, 0.5869], ["O", 0.0284, 0.4059, 0.7046], ["O", 0.3669, 0.3657, 0.9802], ["O", 0.6902, 0.2383, 0.8123], ["Nb", 0.7605, 0.6115, 0.5771], ["O", 0.7608, 0.0694, 0.7738], ["O", 0.0744, 0.2068, 0.879], ["O", 0.5697, 0.6348, 0.9013], ["O", 0.2951, 0.4702, 0.6816], ["O", 0.1149, 0.9412, 0.9296], ["O", 0.1456, 0.9092, 0.5695], ["O", 0.5679, 0.4537, 0.8059], ["Nb", 0.5366, 0.9073, 0.4442], ["O", 0.138, 0.1252, 0.4031], ["O", 0.4637, 0.6402, 0.673], ["Nb", 0.9417, 0.4174, 0.7476], ["O", 0.239, 0.5518, 0.9516], ["O", 0.1369, 0.5721, 0.558], ["Nb", 0.391, 0.0683, 0.9337], ["O", 0.6526, 0.2554, 0.4262], ["Nb", 0.6254, 0.6879, 0.6667], ["O", 0.8641, 0.793, 0.905], ["O", 0.2757, 0.7486, 0.6174], ["Nb", 0.27, 0.1035, 0.6447], ["O", 0.2563, 0.3771, 0.896], ["Nb", 0.1589, 0.875, 0.614], ["Nb", 0.8829, 0.3983, 0.9353], ["O", 0.2441, 0.5153, 0.4877], ["Nb", 0.7311, 0.6574, 0.8936], ["O", 0.5273, 0.2678, 0.7678], ["Nb", 0.6824, 0.3997, 0.8405], ["O", 0.6995, 0.4528, 0.488], ["O", 0.3172, 0.5466, 0.7784], ["O", 0.0699, 0.4956, 0.7737], ["O", 0.9266, 0.0344, 0.9107], ["O", 0.5469, 0.8269, 0.6452], ["Nb", 0.1893, 0.5207, 0.8087], ["O", 0.5874, 0.1251, 0.7241], ["O", 0.3289, 0.4229, 0.5637], ["O", 0.8526, 0.5599, 0.7522], ["O", 0.504, 0.8056, 0.4856], ["O", 0.3212, 0.3797, 0.8222], ["O", 0.8046, 0.9279, 0.8405], ["O", 0.6424, 0.5181, 0.675], ["Nb", 0.4866, 0.787, 0.9079], ["Nb", 0.5069, 0.7402, 0.5332], ["O", 0.3294, 0.9609, 0.6233], ["O", 0.3445, 0.0725, 0.7661], ["O", 0.5937, 0.3632, 0.8755], ["Nb", 0.2547, 0.0501, 0.8062], ["O", 0.9077, 0.6695, 0.5583], ["O", 0.7211, 0.989, 0.9498], ["O", 0.1101, 0.7105, 0.8981], ["O", 0.1001, 0.9851, 0.7898], ["Nb", 0.0181, 0.6103, 0.5944], ["O", 0.3452, 0.7594, 0.8834], ["O", 0.9085, 0.871, 0.9781], ["Nb", 0.9605, 0.9329, 0.8126]]}, "definitions": "The barrier for holes is the channel's valence edge less the insulator's, and that for electrons is the insulator's conduction edge less the channel's. By our own rule, the glass's valence edge passes over one filled level for every 20 anions, which in oxides usually puts it 0.2 to 0.7 eV under the highest, and with nitrogen can put it further. Its conduction edge passes over up to as many empty levels that are spread over fewer than ten atoms.", "run_times": ["r²SCAN and HSE06 on the channel's crystal in our DFT code (8 atoms): 46 s on 16 vCPUs (Intel Xeon).", "melt, quench and vibrations of the glass with PET-MAD, 6 runs (98 atoms): 1,696 to 1,790 s each on 4 vCPUs (Intel Xeon).", "r²SCAN relaxation of the glass in our DFT code, 6 runs (98 atoms): 217 to 749 s each on 16 vCPUs (AMD EPYC, Intel Xeon).", "levels of the glass in our DFT code, once with HSE06 and twice with dielectric-dependent PBE0, 6 runs (98 atoms): 242 to 459 s each on 16 vCPUs (AMD EPYC).", "melt and quench of the insulator on the channel with PET-MAD, 10 runs (226 atoms): 1,109 to 1,940 s each on 16 vCPUs (AMD EPYC).", "r²SCAN relaxation of the stack in our DFT code, 10 runs (226 atoms): 314 to 863 s each on 16 vCPUs (AMD EPYC, Intel Xeon)."]}